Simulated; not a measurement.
{"formula": "CdTe", "space_group": "P4_2/mnm", "property": "spin–orbit splittings at the band edges", "method": {"name": "r²SCAN with spin–orbit coupling", "program": "dft", "known_error": "In our tests on 11 semiconductors with no atom heavier than tellurium, r²SCAN's split-off energies were typically 5% under the measured ones (in Carrier and Wei, arXiv:cond-mat/0403409), while its gaps are usually too narrow, and its spin splittings have had only one test against measurement (Sakano et al., arXiv:1205.3005)."}, "notes": ["The bands, and so the gap, were made self-consistent with spin–orbit coupling, with no atom moved.", "The crystal has an inversion, which with time reversal keeps every level twofold, so no band's spins are split.", "The remaining notes are on the crystal's structure and ground state.", "The gap in r²SCAN+rVV10 is typically 20 to 30% too narrow, by our tests.", "With spin–orbit coupling a gap in r²SCAN+rVV10 is usually too narrow, so it needn't be nearer the real one than the gap without."], "caution": "Some of these results are doubtful; see the notes after them.", "values": {"r²SCAN_gap_without_the_coupling_eV": 1.35, "r²SCAN_gap_with_the_coupling_eV": 1.09, "valence_top_at": "Γ", "conduction_bottom_at": "Γ", "valence_spin_splitting_meV": 0, "valence_spin_splitting_coefficient_α_eV_Å": 0, "conduction_spin_splitting_meV": 0, "conduction_spin_splitting_coefficient_α_eV_Å": 0}, "measured": ["Measured on CdTe (phase not stated): band gap 1.5 eV (rounded value).", "Measured on CdTe (cubic, F-43m): band gap 1.44 eV (direct).", "Measured on CdTe (zinc blende, F-43m): band gap 1.5 eV."], "structure": {"cell": {"a": 7.908, "c": 4.658}, "sites": [["Cd", "4f", 0.1742, 0.1742, 0], ["Te", "4g", 0.1871, 0.8129, 0]], "relaxed_in": "r²SCAN+rVV10", "starting_structure": "a calculated one from the Alexandria database"}, "ground_state": {"method": "r²SCAN+rVV10", "program": "dft", "energy_above_hull_meV_per_atom": 55, "magnetic_order": "none"}, "notes_on_the_results": {"notes": ["Without the coupling, the valence edge at Γ has three levels within 59 meV. With it, the second pair of levels there lies 45 meV lower than the first, and the third 385 meV lower. The closest fit to one threefold level has a split-off energy of 359 meV. That doesn't count as a value, since without the coupling another level lies only 144 meV beyond them, and may be among those pairs.", "Without the coupling, the conduction edge isn't a threefold level that lies clear of the other bands, so it gets no split-off energy.", "The remaining notes are on the crystal's structure and ground state.", "The crystal lies 55 meV per atom above another structure of this formula, a measured one (COD 9008840) in space group F-43m."]}, "run_times": {"this_property": ["r²SCAN single point, 2 runs (8 atoms): 7 s (45 k-points) and 9 s (128 k-points) on 4 vCPUs (AMD EPYC).", "r²SCAN single point with band energies, 2 runs (8 atoms, 45 k-points): 7 s (bands at 3 k-points) and 12 s (bands at 44 k-points) on 4 vCPUs (AMD EPYC).", "r²SCAN+SOC single point with band energies (8 atoms, 45 k-points, with a search for the band edges over many further k-points): 12 s on 16 vCPUs (AMD EPYC).", "Together these used 5.5 vCPU-minutes."]}}